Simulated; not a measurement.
{"formula": "Ge", "space_group": "P6_3/mmc", "property": "point defect", "of": {"defect": "interstitial Ge"}, "method": {"name": "HSE06 supercell at one k-point, with the atoms held where r²SCAN left them after a search in PBEsol, and corrected for its size", "program": "VASP 6.6.1, with our DFT code for the band gap and the permittivities, our DFT code for the step to the valence-band top, and pydefect 0.10.1 for the correction", "known_error": "This sort of defect wasn't checked systematically, but donors' levels deeper than 0.1 eV were 0.3 eV from measured ones on average, and anion vacancies' 0.5 eV. Any check of this hybrid's levels against measurement, here or in the notes, used r²SCAN's step from the supercell's highest filled level to the valence-band top. None was repeated with the hybrid's own step, which is used here. That step is calculated in our DFT code, and is taken to be the same in VASP."}, "notes": ["Charges from +4 to 0 were calculated, in a supercell of 56 atoms whose images lie 10.6 Å apart. There, at one mean-value k-point, away from Γ, VASP relaxed 21 defect structures with PBEsol, and then, with r²SCAN, the best at each charge that the defect held. A relaxation stops, often at its first step in the second functional, once it is predicted to gain under 4 meV more in the first or 8 meV in the second, and that gain is counted. One that runs out of steps may have up to 50 meV left. The size correction (after Kumagai and Oba) uses a static permittivity of 14.6 to 15.7 by axis, from our DFT code's perturbation theory with r²SCAN. That functional gives this crystal a direct gap of only 0.27 eV, so the permittivity is a rough one, from a coarse k-mesh that avoids the points of high symmetry.", "Only the nearest neighbours are listed, so longer bonds may be left out."], "caution": "Some of these results are doubtful; see the notes after them.", "structure": {"cell": {"a": 4.004, "c": 13.144}, "sites": [["Ge", "4e", 0, 0, 0.0932], ["Ge", "4f", "1/3", "2/3", 0.1559]], "relaxed_in": "r²SCAN", "starting_structure": "a calculated one from the Materials Project"}, "values": {"host_band_gap_eV": 0.57, "stable_charges": [2, 0], "further_charges_may_be_stable": true, "transition_levels": [{"charges": "+2/0", "above_valence_band_eV": 0.03, "below_conduction_band_eV": 0.54}]}, "ground_state": {"method": "r²SCAN", "program": "our DFT code", "energy_above_hull_meV_per_atom": 8, "magnetic_order": "none"}, "notes_on_the_results": {"notes": ["VASP then ran HSE06 on three of the defect's structures and on the perfect cell, with the atoms held. Those are the states that were stable in r²SCAN or might become so, and the hybrid hasn't tested any other charge. The valence-band top is the perfect cell's highest level, moved by HSE06's own step from its k-point to the true top, and the gap of 0.6 eV is HSE06's by our DFT code. The step from the perfect cell's highest filled level to the valence-band top is 0.52 eV, by two HSE06 runs in our DFT code on r²SCAN's structures: the perfect supercell at its one k-point, and the crystal's own cell on a k-mesh. Having only one k-point shifts that level, usually downwards through the exact exchange, and counting the step from it cancels that error.", "As the Fermi level rises through the gap, the defect's charge goes from +2 to 0. (+2/0) lies 0.03 eV above the valence-band top and 0.54 eV below the conduction-band bottom. It takes more than one electron at once (negative U), and there the charge +1 lies 0.32 eV higher. No negative state was found to be stable in the gap.", "Counting from the valence-band top, the study from r²SCAN's energies, in the same gap, has no level in the gap.", "At a charge of +2, it has 11 Ge at 2.64 to 3.21 Å. At a charge of 0, it has 5 Ge at 2.46 to 2.93 Å, and one Ge atom has moved 1.6 Å away from it.", "No run was made at a negative charge, since the search stops where PBEsol shows no level of the defect's own for more electrons, so such a state isn't ruled out. That near the valence-band top, and at so high a charge, (+2/0) may not lie in the gap at all, given the error of the correction for the cell's size.", "The remaining notes are on the crystal's structure and ground state.", "Another structure of this formula, a measured one (COD 9011999) in space group Fd-3m, lies 7 meV per atom below the crystal.", "In r²SCAN, a gap as narrow as this crystal's is often half the real one, or less."]}, "run_times": {"this_property": ["Our DFT code, r²SCAN single point (8 atoms, 72 k-points): 5 s on 4 vCPUs (AMD EPYC).", "Our DFT code, HSE06 single point with band energies, 2 runs (8 atoms, 98 k-points): 35 s (bands at 1 k-point) and 49 s (bands at 3 k-points) on 16 vCPUs (AMD EPYC).", "Our DFT code, r²SCAN single point with band energies (8 atoms, 147 k-points, bands at 4 k-points): 6 s on 4 vCPUs (AMD EPYC).", "Our DFT code, r²SCAN DFPT permittivity and Born charges with their ground state (8 atoms, 72 k-points): 4.7 min on 4 vCPUs (AMD EPYC).", "Our DFT code, r²SCAN DFPT Γ-point phonons with their ground state (8 atoms, 72 k-points): 3.4 min on 16 vCPUs (AMD EPYC).", "pydefect, finite-size charge corrections, 19 runs: 2 to 3 s each on 4 vCPUs, summing to 52 s.", "Our DFT code, HSE06 single point of the perfect supercell for the step to the valence-band top (56 atoms, 1 k-point): 56 s on 16 vCPUs (Intel Xeon).", "Our DFT code, HSE06 single point with band edges for the step to the valence-band top (8 atoms, 98 k-points): 33 s on 16 vCPUs (Intel Xeon).", "Its runs, timed or not, include those on the perfect crystal, and the semilocal search for the defect's structures."]}}